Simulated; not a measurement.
{"formula": "Bi4SnTe7", "space_group": "P-3m1", "property": "point defect", "of": {"defect": "Te vacancy", "site": ["Te", "2d", "1/3", "2/3", 0.6523]}, "method": {"name": "DD-RSH-CAM supercell at one k-point, with the atoms held where r²SCAN+rVV10 left them after a search in PBEsol, and corrected for its size", "program": "VASP 6.6.1, with our DFT code for the band gap and the permittivities, and pydefect 0.10.1 for the correction", "known_error": "Seven anion vacancies' levels were 0.2 eV from measured ones on average."}, "notes": ["The remaining notes are on the crystal's structure and ground state.", "Without spin–orbit coupling, the gap in r²SCAN+rVV10 of a compound of Pb, Bi or Po can be far wider than the real one, as it is in PbTe and Bi₂Te₃.", "With spin–orbit coupling a gap in r²SCAN+rVV10 is usually too narrow, so it needn't be nearer the real one than the gap without."], "caution": "Some of these results are doubtful; see the notes after them.", "values": {"host_band_gap_eV": 0.66, "stable_charges": [2, 0], "further_charges_may_be_stable": true, "transition_levels": [{"charges": "+2/0", "above_valence_band_eV": 0.41, "below_conduction_band_eV": 0.25}]}, "structure": {"cell": {"a": 4.407, "c": 24.574}, "sites": [["Bi", "2d", "1/3", "2/3", 0.159], ["Bi", "2d", "1/3", "2/3", 0.4172], ["Sn", "1a", 0, 0, 0], ["Te", "1b", 0, 0, 0.5], ["Te", "2c", 0, 0, 0.2281], ["Te", "2d", "1/3", "2/3", 0.6523], ["Te", "2d", "1/3", "2/3", 0.9246]], "relaxed_in": "r²SCAN+rVV10", "starting_structure": "a calculated one from the Materials Project"}, "ground_state": {"method": "r²SCAN+rVV10", "program": "our DFT code", "energy_above_hull_meV_per_atom": 1, "magnetic_order": "none"}, "notes_on_the_results": {"notes": ["Charges from +2 to 0 were calculated, in a supercell of 84 atoms whose images lie 11.7 Å apart. There, at one mean-value k-point, away from Γ, VASP relaxed nine defect structures with PBEsol, and then, with r²SCAN+rVV10, the best at each charge that the defect held. A relaxation stops, often at its first step in the second functional, once it is predicted to gain under 4 meV more in the first or 8 meV in the second, and that gain is counted. One that runs out of steps may have up to 50 meV left. The size correction (after Kumagai and Oba) uses a static permittivity taken as 29 to 148 by axis. In our DFT code's perturbation theory with r²SCAN a polar vibration is too near zero in frequency to fix the permittivity, and that vibration is taken as real and very soft. Of three sites it is on the one that is lowest at a charge of +2, by 0.17 and 0.31 eV in PBEsol. Its other charges were started only there, and on another site its levels may differ. Of the four sites that Te has, only three were calculated.", "VASP then ran DD-RSH-CAM on three of the defect's structures and on the perfect cell, with the atoms held. Those are the states that were stable in r²SCAN or might become so, and the hybrid hasn't tested any other charge. The valence-band top is the perfect cell's highest level, moved by r²SCAN's step from its k-point to the true top, and the gap of 0.7 eV is DD-RSH-CAM's by our DFT code. Spin–orbit coupling is left out, and may narrow that gap by up to about 1 eV. DD-RSH-CAM's share of exact exchange falls from 100% at short range to 4% at long range, which is the inverse of the crystal's electronic permittivity, and is half way between at 0.4 Å.", "As the Fermi level rises through the gap, the defect's charge goes from +2 to 0. (+2/0) lies 0.41 eV above the valence-band top and 0.25 eV below the conduction-band bottom. It takes more than one electron at once, but there the charge +1 lies 0.10 eV higher, so near that a negative U isn't shown. No negative state was found to be stable in the gap.", "Counting from the valence-band top, the study from r²SCAN+rVV10's energies, in HSE06's gap of 0.8 eV, has (+2/0) at 0.40 eV. That puts (+2/0) 0.41 eV below HSE06's conduction-band bottom. Not all of that study's levels are settled.", "At a charge of +2, its 3 nearest Bi (at first 3.06 Å away) move about 0.25 Å outwards. At a charge of 0, its 3 nearest Bi (at first 3.06 Å away) move by up to 0.2 Å inwards.", "No run was made at a negative charge, since the search stops where PBEsol shows no level of the defect's own for more electrons, so such a state isn't ruled out. Not every starting structure settled in the search for a distortion that traps an electron at a charge of +2, so a lower state at a charge of +1 may have been missed.", "The remaining notes are on the crystal's structure and ground state.", "Spin–orbit coupling takes the ground state's density of states at the Fermi level from 0.00 to 0.03 per eV per atom."]}, "run_times": {"this_property": ["Our DFT code, r²SCAN DFPT permittivity and Born charges with their ground state (12 atoms, 144 k-points, 288-point k-mesh for the density and further k-points of its own for the field's response): 96 s on 16 vCPUs (AMD EPYC).", "Our DFT code, RPA@r²SCAN dielectric matrix at one q-point with its ground state (12 atoms, 4 k-points, 1,724 empty bands, 150 eV screening cutoff): 91 s on 16 vCPUs (AMD EPYC).", "Our DFT code, DD-RSH-CAM single point (12 atoms, 36 k-points): 82 s on 16 vCPUs (AMD EPYC).", "Our DFT code, DD-RSH-CAM's screened stand-in single point with band energies (12 atoms, 36 k-points, bands at 5 k-points): 3.7 min on 16 vCPUs (AMD EPYC).", "Our DFT code, r²SCAN single point, 2 runs (12 atoms): 9 s (25 k-points) and 14 s (144 k-points) on 4 vCPUs (AMD EPYC).", "Our DFT code, r²SCAN single point with band energies (12 atoms, 98 k-points, bands at 39 k-points): 11 s on 16 vCPUs (AMD EPYC).", "Our DFT code, r²SCAN single point with band energies, 2 runs (12 atoms, 98 k-points): 14 s (bands at 3 k-points) and 14 s (bands at 4 k-points) on 4 vCPUs (AMD EPYC).", "Our DFT code, HSE06 single point with band energies (12 atoms, 36 k-points, bands at 5 k-points): 2.5 min on 16 vCPUs (AMD EPYC).", "Our DFT code, r²SCAN DFPT Γ-point phonons, permittivity and Born charges with their ground state (12 atoms, 144 k-points, 288-point k-mesh for the density and further k-points of its own for the field's response): 5.6 min on 16 vCPUs (AMD EPYC).", "pydefect, finite-size charge corrections, 10 runs: 2 to 4 s each on 4 vCPUs, summing to 29 s.", "Its runs, timed or not, include those on the perfect crystal, and the semilocal search for the defect's structures."]}}